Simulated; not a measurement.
{"material": "amorphous SiO₂/largely crystalline HfO₂ with an oxide layer of 50% In and 50% La, at 10.9×10¹⁴ cations/cm²", "family": "thinner and thicker dipole layers between amorphous silica and largely crystalline hafnia", "design": {"dopant": "In", "codopant": "La", "share": 50, "cations": 12}, "added_cations_1e14_per_cm2": {"In": 5.44, "La": 5.44}, "method": "Learned potentials made this structure. NEP89 quenched the two films, and PET-MAD relaxed them, and then, with every mass set to 25 u, melted the middle of the stack at 5000 K, held it at 3200 K for 4.5 ps, cooled it to 1400 K in 9 ps and then to 100 K, and relaxed it. r²SCAN at 500 eV (PAW, Γ point, dipole correction) then relaxed it for up to 12 steps, towards 0.12 eV/Å. Atoms tagged 0 stayed where the potentials put them, and those tagged 2 moved as one body. The undoped stacks' and crystalline oxides' values were calculated beforehand in the DFT code, with the same PAW files. A threshold shift is the vacuum step of a blank, which is the same stack with a layer of HfO₂, less this stack's. The blank's layer has as many cations as this one. What HSE06 adds to the blank is taken from a blank with eight. No cell was tested for whether bonds still join the silica to the hafnia.", "check_against_measurements": "At this dose the method failed its check. With La, Al and Y, mean shifts from the blank were 0.37 V off, where predicting no shift gives 0.29, though the three came out in the measured order. From the stack with no layer, which wasn't the check's zero, they were 0.20 V off. The measured values were interpolated or scaled from other doses, and the other elements and quantities are unchecked at this one. No measured shift was compared for In. Measured with La alone, in other stacks: −55 mV for each 10¹⁴/cm² (Suarez-Segovia et al., IEEE Electron Device Letters), and −0.35 V from a cap of unknown dose (Sato et al., VLSI Symposium 2008).", "limits": "There is no silicon channel, gate metal or fixed charge, and the layer was put at the interface by hand. The potentials have no explicit long-range electrostatics. PET-MAD's energies favour large dipoles more than r²SCAN's do, so it probably exaggerates differences between layers. The slab's free faces can set its gap. The melt's height is fixed by an assumed volume for each oxide, which the added thickness mostly repeats.", "note": "This is one small glass. Its step scatters from glass to glass by 0.6 to 1.2 V, depending on the layer, so only the mean of many is a prediction. A state's shares are as the DFT code divides it among the atoms, and another division would give other shares.", "zero_of_the_shifts": "The blank only adds HfO₂ to HfO₂, which should shift nothing, yet its vacuum step lies 0.41 ± 0.05 V from that of the stack with no layer, for an unknown cause. So the zero of these shifts is unsure by about that much, and those from the blank were mostly more negative than the measured ones.", "threshold_shift_of_all_cells_V": {"mean": -0.712, "standard_error": 0.066, "cells": 126, "mean_from_the_stack_with_no_layer": -0.309}, "r2SCAN": {"vacuum_step_hafnia_less_silica_eV": 0.179, "slab_gap_eV": 2.548, "highest_filled_state_shares": {"O": 0.95, "Si": 0.0, "Hf": 0.05, "In": 0.0, "La": 0.0}, "lowest_empty_state_shares": {"O": 0.54, "Si": 0.06, "Hf": 0.0, "In": 0.37, "La": 0.03}, "threshold_shift_V": -1.893, "largest_force_left_eV_per_angstrom": 0.091, "dopants": {"In": {"effective_coordination_number": 4.71, "oxygen_bond_angstrom": 2.137, "share_of_its_oxygens_on_Si": 0.29, "share_of_its_oxygens_on_Hf": 0.67}, "La": {"effective_coordination_number": 5.39, "oxygen_bond_angstrom": 2.416, "share_of_its_oxygens_on_Si": 0.42, "share_of_its_oxygens_on_Hf": 0.54}}, "Si_O_Si_bridges": 39, "oxygens_on_one_Si": 18, "O_O_bonds": 0}, "structure_from_the_learned_potentials": {"cell_angstrom": [10.5, 10.5, 30.0], "elements": "O Si Si O O Si Si O O Si O O O O O O Si Si O O O O O Si O O O O O Si O O Si Si Si O O O O O Si O Si O O Si O Si O O O O O O Si Si Si O Si O Si O O O O O Si Si Si O O O O O O O Hf O O Hf Hf O Hf O Hf O O Hf O O O Hf O O Hf O Hf O O Hf O O O O Hf O O O Hf Hf O O O Hf O Hf O Hf O O O Hf O Hf O Hf O O O Hf O O Hf O O Hf O Hf O O O Hf O O O O In O O O O O In La La O In O O La O In O La O O O In O O O La In La", "tags": "011101101001001000001100111100000101100011010011010001100011010011011000122121121211212112122221111211222212211222212111211221121211122122112122111111111111111111111111111111", "positions_angstrom": [[3.617, 1.126, 7.246], [7.329, 4.842, 13.473], [7.192, 0.048, 11.286], [8.026, 1.035, 10.227], [2.63, 7.328, 5.42], [5.397, 3.648, 11.288], [2.629, 2.219, 11.382], [6.095, 4.151, 5.657], [5.32, 7.648, 10.985], [1.507, 3.139, 6.043], [9.418, 0.23, 5.874], [6.673, 0.13, 18.188], [2.141, 4.634, 5.804], [0.182, 6.115, 5.866], [6.056, 2.854, 10.029], [10.441, 2.784, 5.71], [6.279, 2.517, 5.847], [1.749, 6.162, 6.196], [7.219, 9.412, 6.725], [8.988, 1.961, 7.797], [2.44, 0.855, 12.278], [5.93, 9.234, 14.214], [2.459, 2.173, 5.146], [8.832, 9.543, 6.826], [7.39, 0.667, 15.5], [1.982, 8.475, 9.805], [7.652, 9.032, 10.774], [4.969, 1.347, 16.666], [9.32, 8.074, 6.43], [2.61, 7.685, 8.515], [4.846, 8.746, 6.187], [6.202, 2.205, 7.446], [6.778, 5.261, 6.647], [6.687, 7.899, 10.113], [9.443, 6.507, 6.802], [8.925, 4.847, 12.987], [4.058, 2.921, 11.822], [1.699, 2.822, 7.638], [9.465, 6.393, 8.433], [7.808, 2.2, 5.395], [6.54, 1.127, 16.91], [4.967, 5.053, 10.596], [3.26, 8.761, 5.963], [7.484, 6.524, 10.057], [5.09, 1.649, 5.13], [9.194, 1.832, 6.172], [2.886, 1.67, 9.797], [2.746, 6.867, 13.113], [9.324, 9.931, 8.325], [6.582, 3.854, 12.352], [3.969, 6.852, 8.829], [2.619, 8.9, 7.441], [6.53, 4.688, 8.147], [7.027, 4.104, 14.872], [7.369, 9.986, 14.297], [3.077, 2.262, 8.274], [6.088, 8.315, 7.093], [6.265, 6.781, 6.602], [9.03, 5.976, 9.924], [8.449, 8.866, 14.682], [3.602, 1.123, 5.616], [10.417, 9.102, 12.492], [8.343, 5.433, 6.303], [1.749, 6.509, 7.803], [7.726, 0.254, 12.839], [9.215, 4.443, 10.244], [5.746, 3.326, 8.524], [9.209, 0.913, 9.066], [4.286, 6.465, 10.448], [5.972, 8.356, 8.726], [3.092, 10.142, 5.113], [4.138, 3.494, 8.374], [10.304, 0.532, 16.051], [0.391, 8.081, 22.864], [0.439, 9.832, 24.818], [9.64, 6.45, 14.84], [1.805, 9.831, 23.343], [7.299, 7.876, 19.247], [2.107, 9.89, 21.243], [7.054, 2.824, 23.362], [9.06, 7.64, 16.316], [5.643, 1.079, 22.873], [8.66, 9.476, 19.511], [9.171, 4.221, 16.474], [9.646, 4.575, 24.454], [7.048, 6.595, 16.267], [8.498, 9.828, 24.884], [5.804, 4.452, 20.666], [0.163, 10.034, 19.491], [8.165, 4.574, 23.075], [4.741, 0.176, 20.218], [7.054, 6.325, 23.362], [3.241, 9.829, 24.878], [8.5, 6.328, 24.884], [1.805, 2.83, 23.341], [6.823, 6.23, 21.235], [5.92, 8.038, 20.658], [4.202, 5.558, 20.17], [1.766, 6.398, 21.125], [7.057, 9.826, 23.357], [7.106, 9.652, 21.153], [4.118, 3.065, 20.734], [5.684, 2.824, 24.834], [5.638, 4.574, 22.875], [1.804, 6.331, 23.343], [2.92, 8.081, 23.059], [6.916, 4.83, 18.959], [8.168, 8.076, 23.07], [9.644, 8.077, 24.453], [0.116, 4.585, 17.851], [9.105, 9.229, 17.598], [5.64, 8.07, 22.875], [8.499, 2.824, 24.887], [9.646, 1.077, 24.452], [5.685, 6.322, 24.834], [5.625, 7.336, 14.859], [0.388, 4.579, 22.862], [1.114, 8.306, 20.436], [6.945, 2.904, 21.224], [4.851, 4.466, 17.036], [0.441, 2.83, 24.819], [2.521, 4.559, 20.655], [0.484, 8.432, 16.008], [4.387, 4.578, 24.456], [5.683, 9.826, 24.825], [9.263, 2.18, 16.145], [9.666, 6.393, 17.863], [2.922, 1.078, 23.057], [4.482, 8.053, 19.387], [4.387, 8.077, 24.456], [2.329, 0.045, 16.449], [10.489, 2.478, 17.878], [3.111, 1.159, 20.713], [2.918, 4.583, 23.06], [0.44, 6.328, 24.82], [0.706, 9.784, 17.484], [0.393, 1.084, 22.862], [4.388, 1.077, 24.454], [1.318, 6.118, 13.361], [9.844, 4.381, 19.77], [8.171, 1.076, 23.067], [6.831, 4.593, 16.835], [3.242, 2.829, 24.87], [3.242, 6.331, 24.875], [1.867, 8.287, 18.556], [10.496, 0.76, 10.042], [0.174, 4.684, 14.625], [3.063, 6.632, 11.474], [10.09, 2.667, 14.335], [5.624, 0.156, 11.186], [4.511, 7.881, 16.459], [1.475, 4.417, 16.236], [6.552, 1.083, 20.437], [3.644, 9.635, 11.392], [4.168, 9.813, 17.867], [2.652, 8.508, 13.215], [8.528, 6.124, 19.707], [4.008, 6.432, 14.019], [8.602, 1.023, 19.95], [2.957, 2.643, 17.061], [9.905, 7.037, 10.842], [10.176, 2.28, 20.07], [2.628, 1.219, 18.833], [1.116, 10.086, 14.312], [9.658, 7.839, 20.355], [6.788, 6.355, 13.45], [7.39, 2.491, 17.166], [0.063, 9.097, 10.453], [1.55, 2.704, 21.088], [1.36, 3.165, 11.532], [2.078, 4.489, 18.739], [3.638, 6.369, 17.921], [9.844, 7.133, 12.951], [9.653, 2.874, 11.781]]}, "structure_after_r2SCAN": {"cell_angstrom": [10.5, 10.5, 30.0], "elements": "O Si Si O O Si Si O O Si O O O O O O Si Si O O O O O Si O O O O O Si O O Si Si Si O O O O O Si O Si O O Si O Si O O O O O O Si Si Si O Si O Si O O O O O Si Si Si O O O O O O O Hf O O Hf Hf O Hf O Hf O O Hf O O O Hf O O Hf O Hf O O Hf O O O O Hf O O O Hf Hf O O O Hf O Hf O Hf O O O Hf O Hf O Hf O O O Hf O O Hf O O Hf O Hf O O O Hf O O O O In O O O O O In La La O In O O La O In O La O O O In O O O La In La", "tags": "011101101001001000001100111100000101100011010011010001100011010011011000122121121211212112122221111211222212211222212111211221121211122122112122111111111111111111111111111111", "positions_angstrom": [[3.617, 1.126, 7.246], [7.383, 5.051, 13.328], [7.206, 0.143, 11.19], [8.058, 1.091, 10.143], [2.63, 7.328, 5.42], [5.437, 3.737, 11.254], [2.664, 2.338, 11.369], [6.095, 4.151, 5.657], [5.292, 7.718, 10.983], [1.507, 3.139, 6.043], [9.418, 0.23, 5.874], [6.706, 0.429, 17.947], [2.141, 4.634, 5.804], [0.182, 6.115, 5.866], [6.06, 2.869, 10.025], [10.441, 2.784, 5.71], [6.279, 2.517, 5.847], [1.749, 6.162, 6.196], [7.219, 9.412, 6.725], [8.988, 1.961, 7.797], [2.522, 0.989, 12.279], [5.968, 9.468, 14.006], [2.459, 2.173, 5.146], [8.832, 9.543, 6.826], [7.461, 0.902, 15.301], [1.984, 8.484, 9.783], [7.638, 9.099, 10.76], [5.051, 1.64, 16.347], [9.32, 8.074, 6.43], [2.61, 7.685, 8.515], [4.846, 8.746, 6.187], [6.202, 2.205, 7.446], [6.778, 5.261, 6.647], [6.678, 7.944, 10.136], [9.443, 6.507, 6.802], [8.971, 5.01, 12.86], [4.083, 3.053, 11.806], [1.699, 2.822, 7.638], [9.465, 6.393, 8.433], [7.808, 2.2, 5.395], [6.603, 1.415, 16.666], [5.028, 5.117, 10.518], [3.26, 8.761, 5.963], [7.484, 6.577, 10.064], [5.09, 1.649, 5.13], [9.194, 1.832, 6.172], [2.914, 1.696, 9.804], [2.784, 7.0, 13.029], [9.324, 9.931, 8.325], [6.642, 3.989, 12.27], [3.969, 6.852, 8.829], [2.619, 8.9, 7.441], [6.53, 4.688, 8.147], [7.059, 4.357, 14.734], [7.409, 10.202, 14.141], [3.077, 2.262, 8.274], [6.088, 8.315, 7.093], [6.265, 6.781, 6.602], [9.029, 6.03, 9.936], [8.47, 9.065, 14.518], [3.602, 1.123, 5.616], [10.454, 9.301, 12.38], [8.343, 5.433, 6.303], [1.749, 6.509, 7.803], [7.773, 0.467, 12.696], [9.201, 4.488, 10.202], [5.746, 3.326, 8.524], [9.256, 0.933, 9.04], [4.294, 6.503, 10.439], [5.972, 8.356, 8.726], [3.092, 10.142, 5.113], [4.138, 3.494, 8.374], [10.396, 0.756, 15.845], [0.546, 8.427, 22.602], [0.594, 10.179, 24.557], [9.607, 6.641, 14.74], [1.96, 10.177, 23.082], [7.443, 8.186, 19.022], [2.258, 10.227, 20.988], [7.209, 3.17, 23.1], [9.106, 7.893, 16.19], [5.798, 1.425, 22.612], [8.795, 9.767, 19.325], [9.272, 4.442, 16.28], [9.801, 4.921, 24.192], [7.082, 6.859, 16.093], [8.653, 10.174, 24.622], [5.937, 4.777, 20.439], [0.295, 10.344, 19.292], [8.32, 4.92, 22.814], [4.894, 0.418, 20.035], [7.209, 6.671, 23.1], [3.396, 10.175, 24.616], [8.655, 6.674, 24.622], [1.96, 3.176, 23.079], [6.944, 6.575, 20.988], [6.042, 8.395, 20.401], [4.33, 5.853, 19.9], [1.929, 6.726, 20.877], [7.212, 10.172, 23.096], [7.263, 9.986, 20.909], [4.278, 3.376, 20.498], [5.839, 3.17, 24.573], [5.793, 4.92, 22.614], [1.959, 6.677, 23.082], [3.075, 8.427, 22.798], [7.079, 5.129, 18.752], [8.323, 8.422, 22.809], [9.799, 8.423, 24.192], [0.214, 4.825, 17.669], [9.2, 9.523, 17.406], [5.795, 8.416, 22.613], [8.654, 3.17, 24.626], [9.801, 1.424, 24.191], [5.84, 6.669, 24.573], [5.692, 7.572, 14.678], [0.543, 4.926, 22.6], [1.254, 8.618, 20.248], [7.093, 3.231, 20.963], [4.942, 4.732, 16.879], [0.596, 3.176, 24.558], [2.667, 4.875, 20.422], [0.541, 8.643, 15.83], [4.542, 4.924, 24.194], [5.838, 10.173, 24.563], [9.363, 2.393, 16.019], [9.754, 6.632, 17.669], [3.077, 1.425, 22.796], [4.62, 8.33, 19.114], [4.542, 8.423, 24.194], [2.408, 0.254, 16.234], [10.606, 2.725, 17.699], [3.295, 1.475, 20.482], [3.073, 4.929, 22.798], [0.595, 6.674, 24.558], [0.803, 10.015, 17.288], [0.548, 1.43, 22.6], [4.543, 1.423, 24.193], [1.322, 6.353, 13.308], [9.975, 4.637, 19.579], [8.326, 1.423, 22.806], [6.914, 4.867, 16.678], [3.396, 3.176, 24.609], [3.396, 6.677, 24.613], [1.984, 8.563, 18.352], [10.562, 0.81, 9.967], [0.178, 4.89, 14.468], [3.05, 6.597, 11.424], [10.124, 2.849, 14.164], [5.646, 0.26, 11.05], [4.592, 8.193, 16.224], [1.547, 4.646, 16.019], [6.687, 1.411, 20.164], [3.659, 9.793, 11.225], [4.272, 10.13, 17.654], [2.742, 8.643, 13.026], [8.678, 6.408, 19.542], [4.059, 6.587, 13.93], [8.724, 1.325, 19.667], [3.114, 3.004, 16.815], [9.899, 7.131, 10.808], [10.329, 2.529, 19.896], [2.843, 1.542, 18.591], [1.256, 10.296, 14.171], [9.809, 8.128, 20.135], [6.862, 6.573, 13.243], [7.466, 2.754, 16.969], [0.082, 9.148, 10.367], [1.719, 3.016, 20.844], [1.387, 3.262, 11.483], [2.178, 4.813, 18.511], [3.679, 6.697, 17.694], [9.826, 7.384, 12.902], [9.653, 2.948, 11.755]]}, "run_times": ["melt and quench of 2 cells with the learned potential PET-MAD, 64 runs (174 atoms): 2,218 to 4,965 s each on 4 vCPUs (AMD EPYC, Intel Xeon).", "r²SCAN relaxation, 128 runs (174 atoms): 149 to 1,180 s each on 16 vCPUs (AMD EPYC, Intel Xeon).", "HSE06 single point, 4 runs (174 atoms): 470 to 795 s each on 16 vCPUs (AMD EPYC, Intel Xeon)."]}